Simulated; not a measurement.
{"formula": "EuMg2", "space_group": "P6_3/mmc", "property": "electric field gradients and quadrupole couplings", "method": {"name": "r²SCAN", "program": "dft", "known_error": "In our tests on 74 crystals, none a known magnet or with a U, 83 quadrupole couplings lay typically 10% from the measured ones, but small ones can be far off, and in four salts with nearly degenerate d orbitals Fe's Mössbauer splittings were mostly 1.6 to 3 times too large."}, "notes": ["The gradients are for atoms at rest. Vzz is the tensor's principal value of largest size. A coupling is the size of eQVzz/h, for the isotope's tabulated quadrupole moment Q (Stone, IAEA, INDC(NDS)-0833, 2021). A site's number counts its element's sites in the structure's order.", "Spin–orbit coupling is left out, which can move the gradients at and beside Eu. In our tests it moved some heavy elements' by next to nothing, and Bi's in Bi₂Se₃ by over half.", "We haven't compared a gradient at Eu with measurement, so the known error doesn't cover it.", "The remaining notes are on the crystal's structure and ground state.", "r²SCAN puts Eu's filled 4f levels too high, which narrows the gap of a compound of divalent Eu or closes it, and its volume can be 5% too small.", "r²SCAN can choose the wrong magnetic order in a metal."], "caution": "Some of these results are doubtful; see the notes after them.", "values": {"sites": {"Eu": {"Vzz_1e21_V_per_m2": 2.34, "asymmetry": 0.45, "isotope": "151Eu", "quadrupole_coupling_size_MHz": 51.2, "highest_NQR_line_MHz": 14.8}, "Mg1": {"Vzz_1e21_V_per_m2": -0.29, "asymmetry": 0.19, "Vzz_axis": "at 23° to its shortest bond (to Mg)", "isotope": "25Mg", "quadrupole_coupling_size_MHz": 1.39, "highest_NQR_line_MHz": 0.413}, "Mg2": {"Vzz_1e21_V_per_m2": 0.2, "asymmetry": 0.4, "Vzz_axis": "at right angles to c", "isotope": "25Mg", "quadrupole_coupling_size_MHz": 0.953, "highest_NQR_line_MHz": 0.277}}}, "structure": {"cell": {"a": 6.296, "c": 10.198}, "sites": [["Eu", "4f", "1/3", "2/3", 0.0593], ["Mg", "2a", 0, 0, 0], ["Mg", "6h", 0.8331, 0.6662, 0.25]], "relaxed_in": "r²SCAN", "starting_structure": "a measured one from the Crystallography Open Database"}, "ground_state": {"method": "r²SCAN", "program": "dft", "energy_above_hull_meV_per_atom": 0, "magnetic_order": "antiferromagnetic"}, "notes_on_the_results": {"notes": ["At Eu, a coarser mesh of k-points may change the gradient by up to a quarter, or by 0.04 × 10²¹ V/m² where it is small.", "The gradients are those of the magnetic state, whose order, uneven filling of the orbitals or slight distortion can give a site a gradient or an asymmetry that the structure's symmetry forbids. Where it makes a site's atoms differ, the largest is given. Vzz runs from +0.149 to +0.198 at Mg2. An NQR line leaves out the hyperfine field of that order, which would split it.", "The remaining notes are on the crystal's structure and ground state.", "In its magnetic order, a distortion strains the crystal by up to 0.2% and shifts atoms by up to 0.02 Å, which is averaged out in the structure that is given."]}, "run_times": {"this_property": ["r²SCAN single point with electric field gradients, 2 runs (24 atoms, spin-polarised): 66 s (144 k-points) and 1.7 min (280 k-points) on 16 vCPUs (AMD EPYC)."]}}